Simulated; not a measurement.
{"formula": "NiTeO4", "space_group": "Imma", "property": "relaxed structure and formation energy", "method": {"name": "r²SCAN+U+rVV10 (U = 2.4 eV on Ni)", "program": "our DFT code", "known_error": "On oxides and halides with a U in our tests, it missed measured formation enthalpies by 0.03 eV per atom and volumes by 2% on average. Its competing phases and elements may have used any of our builds. Put on one zero, their energies agreed within 0.13 meV per atom in nine of ten, but about one magnetic run in fifty ended in another state."}, "notes": ["The values with spin–orbit coupling rest on a further run, with no atom moved and the spins started along c. All the others leave it out. In our tests on six compounds, our DFT code and VASP differed by 0.01 eV per atom on average in the coupling's effect on the formation energy.", "The hull is built from a list of measured and predicted phases of these elements, in the same method. Most of those were relaxed by a learned potential and then loosely by DFT, which in a few left the potential's cell as it was.", "The energies of the metals with a U, and of O₂, F₂ and Cl₂, each have a shift that is fitted to measured formation enthalpies.", "A label such as O1 counts that element's sites, in the structure's order.", "The formation energy is relative to Ni's fitted energy, trigonal Te and O₂'s fitted energy.", "Its gap is called direct or indirect in the zone of the magnetic cell, which is twice as large as the crystal's primitive cell and folds its bands.", "In our tests on oxides of divalent Mn or Ni, the gap in r²SCAN with a U was mostly too narrow, by up to 1.8 eV.", "r²SCAN+U+rVV10 can choose the wrong magnetic order, or give one to a crystal that really has none."], "structure": {"cell": {"a": 3.039, "b": 6.268, "c": 16.761}, "sites": [["Ni", "4e", 0, 0.25, 0.0918], ["Te", "4e", 0, 0.25, 0.6075], ["O", "4e", 0, 0.25, 0.8195], ["O", "4e", 0, 0.25, 0.9713], ["O", "8h", 0, 0.0494, 0.3945]], "relaxed_in": "r²SCAN+U+rVV10 (U = 2.4 eV on Ni)", "before_relaxation": {"source": "a calculated one from the Open Quantum Materials Database", "space_group": "Imma", "cell": {"a": 3.106, "b": 6.226, "c": 15.045}, "sites": [["Ni", "4e", 0, 0.25, 0.1058], ["Te", "4e", 0, 0.25, 0.6137], ["O", "4e", 0, 0.25, 0.808], ["O", "4e", 0, 0.25, 0.974], ["O", "8h", 0, 0.0541, 0.3823]]}}, "values": {"formation_energy_eV_per_atom": -1.102, "energy_above_hull_meV_per_atom": 119, "band_gap_eV": 1.44, "gap_is_direct": false, "least_direct_gap_eV": 1.69, "density_g_per_cm3": 5.21, "volume_Å3_per_atom": 13.3, "magnetic_order": "antiferromagnetic", "kind_of_order_is_decided_in_this_method": true, "net_moment_μB_per_formula_unit": 0.0, "formation_energy_with_spin_orbit_eV_per_atom": -1.09, "band_gap_with_spin_orbit_eV": 1.45, "dimensions_of_bonding": 2, "is_polar": false, "nearest_neighbours_Å": {"Te–O": 1.88, "Ni–O": 1.99}, "neighbours": {"Ni": "5 O (4 at 1.99 and 1 at 2.02 Å) [NiO₅ square pyramid]", "Te": "6 O (2 at 1.88, 2 at 1.95 and 2 at 2.01 Å) [TeO₆ octahedron, angles 80 to 102°]", "O1": "2 Te at 1.95 Å (102° apart)", "O2": "2 Te at 2.01 Å and 1 Ni at 2.02 Å", "O3": "1 Te at 1.88 Å and 2 Ni at 1.99 Å"}, "shortest_distances_of_other_pairs_Å": {"Ni–Ni": 3.04}, "lowest_mixture_of_other_formulas": [{"formula": "Ni3TeO6", "space_group": "R3", "share_of_atoms": 0.556, "formation_energy_eV_per_atom": -1.26, "structure_is_from": "the Materials Project"}, {"formula": "TeO3", "space_group": "R-3c", "share_of_atoms": 0.444, "formation_energy_eV_per_atom": -1.054, "structure_is_from": "the Materials Project"}], "energy_above_that_mixture_meV_per_atom": 67}, "notes_on_the_results": {"notes": ["DFT reaches this structure both by itself and after a learned potential has taken the relaxation's first steps. No distortion of lower symmetry was looked for, except any that an order of spins or orbitals brings, so the crystal may be unstable against one.", "Through its 5 O, Ni shares edges with 2 Ni, and corners with 6 Te. Through its 6 O, Te shares edges with 2 Te, and corners with 6 Ni.", "The strongest bonds, judged by their lengths, form layers, and the shortest contact between those is O–O at 2.78 Å.", "The crystal lies 119 meV per atom above another structure of this formula, one from the Materials Project in space group P2_1/c. That structure has a formation energy of −1.221 eV per atom and 10.9 Å³ per atom, and is listed with 12 atoms in its primitive cell. On its own mesh of k-points, that structure's gap is 1.6 eV in r²SCAN+U+rVV10 (a full calculation may find another magnetic order, and a gap that differs by about 1 eV).", "Occupations of the d shells' natural orbitals, out of 1 for each spin, with U = 2.4 eV on Ni: Ni, majority 1.00 × 3, 0.99 × 2 and minority 1.00, 0.99 × 2, 0.17, 0.09."]}, "run_times": {"relaxation_and_ground_state": ["The learned potential PET-OMat, first guess at the structure, which DFT may not use (12 atoms): 10 s on 4 vCPUs (AMD EPYC).", "Our DFT code, r²SCAN+U+rVV10 single point, 12 runs: from 7 s (12 atoms, 40 k-points, light settings) to 18 s (12 atoms, 120 k-points, spin-polarised, light settings) on 4 vCPUs (Intel Xeon), summing to 2.7 min.", "Our DFT code, r²SCAN+U+rVV10 single point, 10 runs (spin-polarised, light settings): from 6 s (24 atoms, 60 k-points) to 19 s (48 atoms, 48 k-points) on 16 vCPUs, summing to 84 s.", "Our DFT code, r²SCAN+U+rVV10 relaxation, 7 runs: from 6 s (12 atoms, 60 k-points, spin-polarised, 2 steps) to 20 s (24 atoms, 120 k-points, spin-polarised, 4 steps) on 16 vCPUs (AMD EPYC), summing to 76 s.", "Our DFT code, r²SCAN+U+rVV10 relaxation (12 atoms, 60 k-points, 9 steps): 32 s on 4 vCPUs (Intel Xeon).", "Our DFT code, r²SCAN+U+rVV10 single point with band energies, 3 runs (24 atoms, spin-polarised): from 6 s (20 k-points, bands at 11 k-points) to 36 s (120 k-points, bands at 90 k-points) on 16 vCPUs, summing to 59 s.", "Our DFT code, r²SCAN+U+rVV10+SOC single point with band energies (24 atoms, 20 k-points, bands at 11 k-points): 27 s on 16 vCPUs (AMD EPYC).", "Together these used 79 vCPU-minutes."]}}